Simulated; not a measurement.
{"property": "binding energies and charge levels of a defect pair", "host": "zinc-blende GaAs", "formula": "GaAs", "space_group": "F-43m", "defect": "Mg on a site of Ga next to S on a site of As", "symbol": "Mg_Ga–S_As", "method": "The defects' values and the gaps are calculated by DFT, and not measured. The main ones are the hybrid HSE06's, with r²SCAN's beside them where those were obtained. The program is the DFT code, a plane-wave PAW code, at 420 eV, with one mean-value k-point in each supercell. In every functional the cell is held at r²SCAN's lattice, and the host's sites and the distances between them are r²SCAN's. At each charge r²SCAN relaxed many starts in the small cell (sites, bonds made or broken, spins and random moves), and the best of those in the main cell. HSE06 then relaxed the best few at the charges that might be stable, with further starts where a carrier might settle on one atom. In the main cell the lowest states' energies add r²SCAN's change from that k-point to a 2×2×2 mesh. Charged cells have Kumagai and Oba's correction (Phys. Rev. B 89, 195205), by our own code, with the static permittivity. Band edges are the perfect crystal's in the same functional, a hybrid's from a coarse mesh plus r²SCAN's change to a fine one, and they aren't shifted to the measured gap. As a check of the size, r²SCAN's lowest structures were relaxed again in the large cell. There is no spin–orbit coupling, dispersion term or vibrational energy. Each run's spin is collinear and fixed. Open shells with no net spin were tried only on dangling bonds in a covalent crystal, or where some moments had turned over by themselves. Holes on separate anions were mostly tried only with parallel spins, so their net spin is undecided.", "known_error": "Against 60 measured levels of pairs, most of them in Si and none a deep one in an oxide, this method's HSE06 missed by 0.09 eV on average and by at most 0.42, so close levels or spins may be in the wrong order, and 14 of the 60 came out metastable or at or beyond a band's edge. Against 18 measured binding energies HSE06 missed by 0.21 eV on average and by at most 0.74, nearly always binding too strongly. Other functionals' values weren't checked against measurements. Levels in wide-gap oxides and nitrides are probably less sure, since they move with the share of exact exchange. The large cell moved about 95% of r²SCAN's levels and bindings by 0.09 eV or less, though it tends to move a layered host's further. Searching 61 defects again, with three times the random moves, found a lower state in HSE06 for 5 of them, by 0.2 to 0.5 eV, and at 7 of 183 stable charges.", "definitions": "The two parts are nearest neighbours of their kinds of site, and an interstitial lies beside its partner or on an atom beside it. A binding energy is the separate parts' energy less the pair's, so it's positive where they attract. At a fixed charge the parts share it in the cheapest way that their counted states allow, which may leave a hole (h⁺) or an electron (e⁻) to the crystal. At a given Fermi level each has its own stable charge, and electrons come and go at that level. A neutral defect is the lowest of its neutral state and its charged ones with their carriers given to the crystal, at the band's edge or self-trapped. Each charge has the lowest sites, shape and spin that were found for it, so a level may join states on unlike sites. Levels are thermodynamic. Stable charges, structures and unlabelled values are HSE06's. A level at or just beyond an edge is of a localised state, and may lie inside the real gap, above all where HSE06's is too narrow. Another functional's values are for the same charges, from its own valence band, and may lie outside its own gap. They're left out where no such state was obtained in it, or its lowest isn't counted. A state isn't counted if a carrier has over 30% of its weight spread on the far half of the atoms, so shallow, hydrogen-like levels are missing, and such a donor or acceptor shows as charged across the gap. Nor is one in which the host breaks down at an extreme charge, by joining its anions with more holes than the parts bring or by further atoms leaving their sites, though most that have a milder charge's shape do count, as do most pairs with v_O at +2. Such states weren't searched in full. A state's energy is its cell's less the perfect cell's, with its electrons exchanged at the valence band's top and no reservoir for its atoms. Its nearest atoms are in Å from its middle. An atom's moment is the spin in its share of the cell, which can be a neighbour's dangling bond's. A small v is a vacancy.", "notes_with_values_in_HSE06_unless_they_name_another_method": [], "band_gap_eV": {"HSE06": 1.35, "r2SCAN": 0.96}, "binding_energies": {"at_fixed_charge": [{"reaction": "Mg_Ga(-1) + S_As(+1) → Mg_Ga–S_As(0)", "binding_eV": {"HSE06": 0.83, "r2SCAN": 0.81, "r2SCAN_in_the_large_cell": 0.81}}], "by_fermi_level_in_HSE06": [{"fermi_level": "the valence band's top", "reaction": "Mg_Ga(-1) + S_As(+1) → Mg_Ga–S_As(0)", "binding_eV": {"HSE06": 0.83}}, {"fermi_level": "mid-gap", "reaction": "Mg_Ga(-1) + S_As(+1) → Mg_Ga–S_As(0)", "binding_eV": {"HSE06": 0.83}}, {"fermi_level": "the conduction band's bottom", "reaction": "Mg_Ga(-1) + S_As(+1) → Mg_Ga–S_As(0)", "binding_eV": {"HSE06": 0.83}}], "between_neutral_defects_in_HSE06": {"binding_eV": {"HSE06": 2.18}, "with_their_carriers_in_the_crystal": ["Mg_Ga(-1)", "S_As(+1)"]}, "further_apart_in_r2SCAN": {"charge": 0, "about": "Some pairings beyond nearest neighbours, on the nearest pair's kinds of site, each relaxed once at its spin, with no search. A negative energy means that it's bound more strongly.", "pairings": [{"sites_apart_Å": 4.7, "energy_above_the_nearest_pair_eV": {"r2SCAN": 0.6}}]}}, "stable_charges_in_HSE06": [0], "charge_transition_levels": [], "parts_alone": {"Mg_Ga": {"stable_charges_in_HSE06": [-1], "charge_transition_levels": []}, "S_As": {"stable_charges_in_HSE06": [1], "charge_transition_levels": []}}, "states": [{"method": "HSE06, with r²SCAN's change to the finer mesh in its energy", "charge": 0, "stable_for_fermi_levels_eV": [0.0, 1.35], "net_spin_μB": 0, "structure": "One Mg lies on a 4-fold site of Ga, with 1 S at 2.50 Å and 3 As at 2.54 to 2.55 Å. One S lies on a 4-fold site of As, with 3 Ga at 2.44 Å and 1 Mg at 2.50 Å. Those two atoms are 2.50 Å apart.", "energy_eV": {"HSE06": 5813.224}, "of_which_Kumagai_Oba_correction_eV": 0, "nearest_atoms": ["Mg 0.72 -0.72 0.72", "S -0.72 0.72 -0.72", "Ga -2.06 -0.82 -2.06", "Ga -2.06 2.06 0.81", "Ga 0.82 2.06 -2.06", "As 2.24 0.64 2.24", "As 2.24 -2.24 -0.64", "As -0.65 -2.24 2.24"]}], "search": {"charges_tried": [-2, -1, 0, 1, 2], "r2SCAN_relaxations_in_the_small_cell": 192, "r2SCAN_relaxations_in_the_main_cell": 11, "HSE06_relaxations": 1}, "host_crystal": {"lattice": "relaxed in r²SCAN", "primitive_cell_Å": ["2.8335 -2.8335 0.0000", "-2.8335 0.0000 -2.8333", "2.8335 2.8335 0.0000"], "atoms_Å": ["Ga 0.0000 0.0000 0.0000", "As 1.4167 -1.4167 -1.4167"], "static_permittivity_in_r2SCAN_xx_yy_zz": [13.6, 13.6, 13.6], "supercells": {"small": {"atoms": 64, "nearest_image_Å": 11.3}, "main": {"atoms": 216, "nearest_image_Å": 17.0, "matrix": [[3, 6, 3], [3, 0, 3], [3, 0, -3]], "k_point": [0.23, -0.23, -0.25]}, "large": {"atoms": 440, "nearest_image_Å": 23.7}}}, "run_times": ["search of many r²SCAN relaxations, four at a time, in the small cell, 9 runs (64 atoms): 563 to 2,656 s each on 16 vCPUs (AMD EPYC).", "r²SCAN relaxation, in the main cell: 72 s on 32 vCPUs (AMD EPYC).", "r²SCAN relaxation, in the main cell, 12 runs: 7 to 19 s each on one H100.", "HSE06 band edges, in the primitive cell (2 atoms): 15 s on 32 vCPUs (AMD EPYC).", "r²SCAN band edges, in the primitive cell, 2 runs (2 atoms): 6 to 25 s each on 32 vCPUs (AMD EPYC).", "HSE06 relaxation, in the main cell, 2 runs: 16 to 20 s each on one H100.", "r²SCAN single point, in the main cell on 2×2×2 k-points: 273 s on 32 vCPUs (AMD EPYC).", "r²SCAN single point, in the main cell on 2×2×2 k-points, 6 runs: 11 s each on one H100.", "r²SCAN single point, in the main cell: 5 s on one H100.", "r²SCAN relaxation, in the large cell, 2 runs: 14 to 19 s each on one H100."]}